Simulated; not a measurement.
{"formula": "Mn2NbTe3", "space_group": "P2_1/m", "property": "magnetic ground state among collinear orders", "method": {"name": "r²SCAN+rVV10", "program": "dft", "known_error": "On insulators without a U in our tests, it told rightly whether a magnet has a net moment or is an antiferromagnet in 124 of 135, missed measured ordered moments by 0.4 μB on average, and gave an order to 9 of 22 that really have none. Its competing phases and elements may have used any of our builds. Put on one zero, their energies agreed within 0.13 meV per atom in nine of ten, but about one magnetic run in fifty ended in another state."}, "notes": ["The moments are spins alone, and a site's is that within a sphere whose radius is about 0.4 of its atom's shortest bond.", "A label such as Mn1 counts that element's sites, in the structure's order.", "The values with spin–orbit coupling rest on a further run, with no atom moved and the spins started along c. All the others leave it out.", "The ground state's band edges weren't searched for again with spin–orbit coupling, so its gap with that may be too wide. The ground state's two gaps alone don't show whether spin–orbit coupling has inverted the bands."], "caution": "Some of these results are doubtful; see the notes after them.", "structure": {"cell": {"a": 7.523, "b": 4.209, "c": 10.45, "beta": 104.65}, "sites": [["Mn", "2e", 0.0641, 0.25, 0.4255], ["Mn", "2e", 0.6113, 0.25, 0.0885], ["Nb", "2e", 0.1567, 0.25, 0.6909], ["Te", "2e", 0.5452, 0.25, 0.8205], ["Te", "2e", 0.7232, 0.25, 0.4803], ["Te", "2e", 0.9777, 0.25, 0.1638]], "relaxed_in": "r²SCAN+rVV10", "starting_structure": "a calculated one from the Alexandria database"}, "values": {"magnetic_order": "antiferromagnetic", "kind_of_order_is_decided_in_this_method": true, "net_moment_μB_per_formula_unit": 0.0, "site_moments_μB": {"Mn1": [3.57, -3.57], "Mn2": [4.11, -4.11], "Nb": [1.11, -1.11], "Te2": [0.04, -0.04]}, "with_spin_orbit": {"sizes_of_spin_moments_μB": {"Mn": {"from": 3.56, "to": 4.11}, "Nb": 1.11}}, "without_it_on_the_same_k_points": {"sizes_of_spin_moments_μB": {"Mn": {"from": 3.57, "to": 4.11}, "Nb": 1.11}}, "list_of_orders": [{"order": "the ground state's order (spins opposed in none of the Mn1–Mn1 pairs at 2.91 Å, all of the Mn2–Mn2 pairs at 3.15 Å, none of the Mn1–Mn2 pairs at 4.20 Å and all at 6.08 Å)", "energy_meV_per_magnetic_atom": -38}, {"order": "spins opposed in none of the Mn1–Mn1 pairs at 2.91 Å, all of the Mn2–Mn2 pairs at 3.15 Å, none of the Mn1–Mn2 pairs at 4.20 Å and none at 6.08 Å", "energy_meV_per_magnetic_atom": -38}, {"order": "spins opposed in none of the Mn1–Mn1 pairs at 2.91 Å, none of the Mn2–Mn2 pairs at 3.15 Å, none of the Mn1–Mn2 pairs at 4.20 Å and all at 6.08 Å", "energy_meV_per_magnetic_atom": -0.9}, {"order": "parallel spins on Mn1 and Mn2 with Nb opposed", "energy_meV_per_magnetic_atom": 0}, {"order": "spins opposed in all of the Mn1–Mn1 pairs at 2.91 Å, all of the Mn2–Mn2 pairs at 3.15 Å, none of the Mn1–Mn2 pairs at 4.20 Å and all at 6.08 Å (0.4 μB on Nb)", "energy_meV_per_magnetic_atom": 56}]}, "ground_state": {"method": "r²SCAN+rVV10", "program": "dft", "energy_above_hull_meV_per_atom": 93}, "notes_on_the_results": {"notes": ["By their coarse meshes of k-points, the list's energies can be several meV off.", "Spins are opposed in all of the Mn1–Nb pairs at 2.68 Å and in all at 2.77 Å.", "This is the lowest state found from 32 collinear starts. The list's distances and energies, per Mn or Nb atom, are from rougher runs with fewer k-points, on the structure relaxed from parallel spins. With the two compared states relaxed and with the full k-points, this state lies 45 meV per Mn or Nb atom below the state whose large Mn spins are parallel. The list leaves out further states, from +21 up.", "Calculated moments can open a gap as narrow as this crystal's in one that is really a metal, as r²SCAN's do in TaSe₂, though a real gap may also be wider."]}}